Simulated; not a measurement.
{"formula": "TiIrZn2", "space_group": "P2_1/m", "property": "optical response and colour of a metal", "method": {"name": "r²SCAN", "program": "dft", "known_error": "In our tests on 21 metals, its reflectance near 633 nm missed the measured one by 4 percentage points in the median, but by 19 to 28 in copper, TiN and AuAl₂, and in an earlier test by 38 in VN."}, "notes": ["The spectrum is that of independent particles, without local fields or spin–orbit coupling. The free electrons' damping isn't calculated, but taken as 0.1 eV. The transitions between bands are smeared by 0.1 eV, and their lifetimes, which would smooth peaks and dips, are left out.", "A reflectance is a flat surface's at normal incidence, and the colour is that of its mirror reflection in daylight. They and ε are means over polarisations. The film is free-standing and has that mean ε, and the sunlight is AM1.5G. The sphere is far smaller than the wavelength, and a value for a range is a mean over photon energy. The dip is the lowest clear local minimum from 390 to 750 nm, and its place is only rough.", "The lowest plasmon is taken as the first energy at which ε₁ rises through zero with an ε₂ under 2, or under 5 if that zero is sharp. The strongest peak of energy loss can lie far higher. Over 8 eV ε₁ often grazes zero, so the plasmon can be many eV wide, and another zero could have counted. Its energy hasn't been tested against measurement."], "values": {"unscreened_plasma_energy_of_free_electrons_eV": 3.89, "least_unscreened_plasma_energy_over_polarisations_eV": 2.82, "polarisation_of_plasmon_and_onset": "in the direction in which the crystal conducts best", "lowest_plasmon_eV": 15.12, "interband_onset_eV": null, "reflectance_percent": {"450 nm": 49, "550 nm": 49, "633 nm": 53, "650 nm": 53}, "permittivity_at_633_nm": {"ε1": 3.1, "ε2": 21}, "dip_in_reflectance": {"wavelength_nm": 480, "reflectance_percent": 48}, "interband_ε2": {"0.5 eV": 41, "0.75 eV": 29, "1 eV": 28, "1.25 eV": 33, "1.5 eV": 27, "2 eV": 20, "3 eV": 18, "5 eV": 11}, "colour_CIELAB": {"L*": 76, "a*": 2, "b*": 1, "C*": 2}, "sunlight_absorbed_by_an_opaque_piece_percent": 45, "daylight_through_a_10_nm_film_percent": 23, "width_of_hyperbolic_range_eV": 0.0, "absorption_of_a_small_sphere_in_water_um2_per_um3": {"400 to 700 nm": 12, "700 to 1350 nm": 4.4}, "mean_interband_ε2_from_800_to_2500_nm": 31}, "structure": {"cell": {"a": 5.335, "b": 4.253, "c": 5.425, "beta": 111.27}, "sites": [["Ti", "2e", 0.1296, 0.25, 0.3646], ["Ir", "2e", 0.6479, 0.25, 0.3754], ["Zn", "2e", 0.1984, 0.25, 0.8806], ["Zn", "2e", 0.6788, 0.25, 0.8644]], "relaxed_in": "r²SCAN", "starting_structure": "a calculated one from the Alexandria database"}, "ground_state": {"method": "r²SCAN", "program": "dft", "energy_above_hull_meV_per_atom": 40, "magnetic_order": "none"}, "notes_on_the_results": {"notes": ["The free electrons' plasma energy is 3.89 eV (5.1 at 46° from a, 3.3 at 24° from c and 2.8 along b). The plasmon is given for light polarised in the direction in which the crystal conducts best. That polarisation's ε₁ first rises through zero at 2.03 eV, but with an ε₂ of 15 that is too damped to count as a plasmon. The lowest zero that is sharp, or has little loss, is the plasmon at 15.12 eV.", "Up to 8 eV, the mean ε₂ of the transitions between bands has a local peak of 42 at 0.5 eV. For light polarised in the direction in which the crystal conducts best, the ε₂ of the transitions between bands is already over 1 at 0.3 eV, the lowest energy that is looked at, so no onset is given. A clear window, in which it stays under 1 just above the plasmon, is looked for only where the plasmon lies under 5 eV.", "At 633 nm, by axis, ε is −1.5 + 17i at 56° from a, 4.1 + 27i at 34° from c and 6.8 + 20i along b. Depending on the polarisation, the reflectance runs from 50 to 56%, a contrast of 6 points.", "The absorption of a small sphere of it in water has no strong, clear peak between 0.5 and 5 eV, but rises to 50 μm² per μm³ by 5 eV. The sphere's plasmon needs ε₁ near −3.5 and a small ε₂.", "From 0.56 eV to 2.02 eV, ε₁ is negative for one polarisation and positive for another, and that is the widest of several such stretches. But to count as hyperbolic it has to be larger in size than ε₂ in both, and no such range is 0.05 eV wide. Within that stretch it comes nearest at 0.71 eV, where ε is −19 + 33i at 50° from a and 13 + 24i at 28° from c.", "The remaining notes are on the crystal's structure and ground state.", "Another structure of this formula, one from Alexandria in space group Pmmn, lies 35 meV per atom below the crystal."]}, "run_times": {"this_property": ["r²SCAN single point with independent-particle optics (8 atoms, 490 k-points, 245-point k-mesh for the optics, 110 bands, k·p interpolation between the k-points): 91 s on 4 vCPUs (Intel Xeon)."]}}